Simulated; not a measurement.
{"formula": "Sb2Se3", "space_group": "Pnma", "property": "a calculation that gave no result", "of": "the cohesive energy", "method": {"name": "diffusion Monte Carlo on cohesion, starting from the crystal as relaxed in r²SCAN+rVV10", "program": "Quantum ESPRESSO 7.5; QMCPACK 4.4.0", "in_general": "Fixed-node diffusion Monte Carlo on LDA's orbitals with ccECP pseudopotentials, extrapolated from two supercells and two time steps, without vibrations or spin–orbit coupling. In our tests this set-up missed twelve simple crystals' measurements without zero-point energy (Goldzak et al., 2022) by 0.05 eV per atom on average and 0.12 at most. r²SCAN's average was 0.06. This set-up missed some compounds of Ti or later groups' metals by up to 0.8. Quantum ESPRESSO gives the crystal's orbitals and size corrections, and QMCPACK its energy. The free atoms are QMCPACK's on PySCF's orbitals, or PySCF's alone for H, Li, Be, Na and Mg. Our own scripts extrapolate the energies."}, "notes": ["Its times may leave out other runs that it had begun."], "structure": {"cell": {"a": 12.01, "b": 3.989, "c": 11.599}, "sites": [["Sb", "4c", 0.0302, 0.25, 0.1708], ["Sb", "4c", 0.3551, 0.25, 0.9615], ["Se", "4c", 0.053, 0.25, 0.6287], ["Se", "4c", 0.2105, 0.25, 0.306], ["Se", "4c", 0.372, 0.25, 0.5541]], "relaxed_in": "r²SCAN+rVV10", "starting_structure": "a measured one from the Crystallography Open Database"}, "notes_on_the_results": {"notes": ["The calculation failed on Sb₂Se₃ in Pnma. In one of its supercells the walk, or the fit of its trial wavefunction, was unstable."]}, "run_times": {"this_calculation": ["Quantum ESPRESSO, LDA ground states without and with the KZK finite-size correction (20 atoms, 24 k-points, 120 Ry cutoff): 5.4 min on 16 vCPUs (AMD EPYC)."]}}